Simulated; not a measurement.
{"step": "acac* + HI* → Hacac* + I*", "abbreviations": {"Hacac": "acetylacetone (enol), C5H8O2", "acac": "acetylacetonate, C5H7O2"}, "face": "Pt(111)", "about": "Part of a network of reactions for the thermal atomic layer deposition of Pt on itself. The slab was cut from the crystal at rev-vdW-DF2's lattice (a = 3.954 Å), and is 6.8 Å thick, with its lowest 50% of atoms held. In rev-vdW-DF2's tests of this slab with Cl, CO and an adatom, a finer k-mesh than the energies' moved an energy of adsorption by up to 0.02 eV (1.5%), a wider cell (where the site was the same) by 0.03 eV (1.7%), and more held layers by 0.04 eV (2.7%), where the percentages are of those energies' mean size.", "method": "Plane-wave PAW DFT in our DFT code. rev-vdW-DF2 made the structures and vibrations, from starts that learned potentials proposed, and r²SCAN+rVV10, optB88-vdW and RPBE are single points on those structures. optB88-vdW is close kin to rev-vdW-DF2, so their agreement shows little, and RPBE has no dispersion, so it binds large fragments too weakly. A star marks what is adsorbed. Each fragment is alone in its cell on a clean face, where a film that grows is crowded and rough. Energies are electronic, with no zero-point energy unless they say so. The slab is Pt76, with its lowest 38 atoms held, in a cell of 1.29 nm² by 25 Å, with a dipole correction. Its k-mesh is 2×2 shifted for structures and 3×3 shifted for energies, which are extrapolated from a Gaussian smearing of 0.2 eV. Each energy had a search for lower electronic states. rev-vdW-DF2's also tested for a magnet, and the other methods have spin only where it found one. Wavenumbers are with the slab held still, so by the reduced mass the stretch of a bond to one of its atoms is too low, by up to about half where that atom is much the lighter. Reactants and products are each at their lowest found, and apart, from runs that aren't among those timed here. Atoms count as bonded within 1.22 times the sum of their covalent radii plus 0.1 Å, and hollows of different stacking aren't told apart.", "search": "The learned potential PET-MAD began 36 scans and 80 guesses with the bonds half made, and refined the lowest. DFT tried 1 of the lowest paths, and a lower one may exist. Moves between sites and conformers are taken to be faster than the step. One calculator jumped between all these structures, which is the likely cause of any warning on its trajectory's energy.", "known_errors": ["Against 15 barriers of small molecules on Ru, Rh, Ir and NiAl, derived from measurements (three are those of functionals that match molecular beams, one of them RPBE), the mean absolute error was 0.41 eV (46% of the mean size) in rev-vdW-DF2, 0.50 (55%) in r²SCAN+rVV10, 0.35 (39%) in optB88-vdW and 0.16 (18%) in RPBE. On average rev-vdW-DF2 put the 7 from the gas 0.56 eV (77%) too low, the 5 splittings on the surface 0.29 eV (31%) too low and the 3 recombinations 0.28 eV (22%) too high. In rev-vdW-DF2, 29 differences between them of over 0.2 eV (0.87 on average) were 58% off, and 86% had the right sign. So rev-vdW-DF2 missed our pass mark (0.2 eV and 25%, with differences under 50% off and 85% right in sign). RPBE met it. Trends between faces are barely tested. No measured case had a halogen, a precursor or a large ligand, or was on Mo or a silicide.", "A random 162 steps were searched again on PET-MAD alone, about three times as hard and from another seed. In rev-vdW-DF2 its top was over 0.1 eV lower (about 14% of a typical barrier) in 24, and that much higher in 11. Only 10 of the lower ones were converged saddles that lead to the products, and those were at most 0.5 eV lower.", "As a test of the program alone, VASP made r²SCAN+rVV10 single points on the same structures for 1099 steps of smaller fragments without spin. Its barriers differed from our DFT code's by a mean 0.004 eV (0.6% of their mean size), and by at most 0.03."], "outcome": "On the lowest proposed path DFT found no saddle, and its start relaxed straight to the products. The top is no stationary point: DFT relaxed it with its reacting coordinates held where PET-MAD's path was highest, and with springs on any other bond within the adsorbate that was about to part. Its distances from the slab were held too, as a first relaxation slid away from that point or was otherwise unsound.", "reaction_energy_eV": {"rev-vdW-DF2": -1.89, "r²SCAN+rVV10": -2.07, "optB88-vdW": -1.79, "RPBE": -1.66, "range": "0.41 eV, 22% of their mean size (0.28 eV without RPBE)", "signs": "agree"}, "in_rev-vdW-DF2": {"apart": {"acac*": "O to 1 Pt (×2); C to 1 Pt (×2)", "HI*": "I to 1 Pt", "Hacac*": "C to 1 Pt (×2); O to 1 Pt", "I*": "I to 3 Pt"}, "along_the_path": {"top": {"eV_against_the_top_on_the_structures_mesh": 0.0, "parting_I15–H16_Å": 1.64, "forming_O6–H16_Å": 1.58, "bonded": "C to 1 Pt; I to 2 Pt"}, "after": {"eV_against_the_top_on_the_structures_mesh": -1.88, "parting_I15–H16_Å": 3.88, "forming_O6–H16_Å": 1.07, "bonded": "C to 1 Pt; I to 3 Pt"}}, "at_the_top": {"bonds_to_the_slab_Å": {"C7–Pt(s)": [2.13], "I15–Pt(s)": [2.74, 2.97]}, "own_bonds_Å": {"C1–C5": 1.51, "C5–O6": 1.25, "C5–C7": 1.48, "C7–C9": 1.49, "C9–C10": 1.51, "C9–O14": 1.24, "I15–H16": 1.64}, "bader_charge_e": 0.13, "bader_charges_e": {"C1": -0.01, "C5": 0.88, "O6": -1.11, "C7": -0.1, "C9": 0.92, "C10": -0.01, "O14": -1.1, "I15": 0.22}, "work_function_eV": {"clean": 5.95, "with_it": 4.85}, "d_band_centre_of_the_bonded_atoms_when_clean_eV": -2.18, "largest_move_of_a_slab_atom_Å": 0.14, "wavenumbers_cm-1": "189i 19i 28 33 49 77 86 113 120 129 138 169 172 244 288 372 415 495 505 542 619 638 832 875 937 961 979 994 1000 1140 1163 1320 1329 1337 1394 1396 1408 1410 1489 1588 1830 2912 2914 2969 2969 2991 3042 3043", "structure_Å": "C1 0.00 0.00 3.10; H2 -1.00 -0.43 2.95; H3 0.09 0.97 2.58; H4 0.14 0.19 4.18; C5 1.06 -0.98 2.68; O6 0.80 -2.20 2.80; C7 2.37 -0.42 2.26; H8 2.44 0.63 2.56; C9 3.60 -1.19 2.63; C10 4.73 -0.38 3.22; H11 4.84 0.59 2.70; H12 5.67 -0.94 3.17; H13 4.49 -0.16 4.28; O14 3.68 -2.41 2.50; I15 1.53 -5.22 2.50; H16 1.54 -3.59 2.67; Pt(s) 2.35 -0.32 0.13; Pt(s) 3.04 -5.89 0.03; Pt(s) 0.40 -4.78 0.04"}}, "run_times": ["a search for a fragment's poses with the learned potential PET-MAD (90 atoms): 834 s on 16 vCPUs (AMD EPYC).", "a search for a step's saddles with the learned potential PET-MAD (92 atoms): 3,228 s on 16 vCPUs (Intel Xeon).", "rev-vdW-DF2 search for a saddle and its ends in our DFT code, with the learned potential PET-MAD choosing the steps (92 atoms): 1,551 s on 16 vCPUs (Intel Xeon).", "rev-vdW-DF2 relaxation of a slab in our DFT code (76 atoms): 85 s on 16 vCPUs (Intel Xeon).", "rev-vdW-DF2 single point on a slab in our DFT code, with a search for lower electronic states, 3 runs (76 to 92 atoms): 26 to 1,324 s each on 16 vCPUs (AMD EPYC, Intel Xeon).", "r²SCAN+rVV10 single point on a slab in our DFT code, with a search for lower electronic states, 2 runs (76 to 92 atoms): 201 to 443 s each on 16 vCPUs (AMD EPYC, Intel Xeon).", "optB88-vdW single point on a slab in our DFT code, with a search for lower electronic states, 2 runs (76 to 92 atoms): 106 to 135 s each on 16 vCPUs (AMD EPYC, Intel Xeon).", "RPBE single point on a slab in our DFT code, with a search for lower electronic states, 2 runs (76 to 92 atoms): 88 to 114 s each on 16 vCPUs (Intel Xeon).", "rev-vdW-DF2 relaxation of a held top in our DFT code, with the learned potential PET-MAD choosing the steps (92 atoms): 193 s on 16 vCPUs (Intel Xeon).", "rev-vdW-DF2 force constants of an adsorbate by finite differences in our DFT code, 3 runs (92 atoms): 628 to 1,649 s each on 16 vCPUs (AMD EPYC, Intel Xeon)."]}